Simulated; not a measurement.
{"formula": "Sr3Pd2Bi3", "space_group": "Cmcm", "property": "electric field gradients and quadrupole couplings", "method": {"name": "r²SCAN+rVV10", "program": "our DFT code", "known_error": "In our tests on 74 crystals, 83 quadrupole couplings of various elements lay typically 10% from the measured ones, and within 25% four times in five, though small ones can be far off."}, "notes": ["The gradients are for atoms at rest. Vzz is the tensor's principal value of largest size. A coupling is the size of eQVzz/h, for the isotope's tabulated quadrupole moment Q (Stone, IAEA, INDC(NDS)-0833, 2021, and for Bi arXiv:2503.19488). A site's number counts its element's sites in the structure's order. The gradients are calculated with harder PAW data than usual, which can change the gradients at elements other than Bi by about a tenth.", "Spin–orbit coupling is left out, which can move the gradients at and beside Bi. In our tests it moved some heavy elements' by next to nothing, and Bi's in Bi₂Se₃ by over half.", "The gradient at Pd is what is left of large parts that cancel. In our repeats of gradients over 0.3 × 10²¹ V/m² that passed our other checks, our DFT code's and VASP's sizes differed by over a quarter at 3 of 36 sites of Pd and 12 of 55 of Pt."], "caution": "Some of these results are doubtful; see the notes after them.", "values": {"sites": {"Sr1": {"Vzz_1e21_V_per_m2": -1.61, "asymmetry": 0.9, "isotope": "87Sr", "quadrupole_coupling_size_MHz": 11.9, "highest_NQR_line_MHz": 1.84}, "Sr2": {"Vzz_1e21_V_per_m2": 1.47, "asymmetry": 0.2, "isotope": "87Sr", "quadrupole_coupling_size_MHz": 10.9, "highest_NQR_line_MHz": 1.81}, "Pd": {"Vzz_1e21_V_per_m2": 4.65, "asymmetry": 0.72, "isotope": "105Pd", "quadrupole_coupling_size_MHz": 74.1, "highest_NQR_line_MHz": 20.5}, "Bi1": {"Vzz_1e21_V_per_m2": -22.4, "asymmetry": 1.0, "isotope": "209Bi", "quadrupole_coupling_size_MHz": 229, "highest_NQR_line_MHz": 34.9}, "Bi2": {"Vzz_1e21_V_per_m2": 64.0, "asymmetry": 0.24, "Vzz_axis": "along b", "isotope": "209Bi", "quadrupole_coupling_size_MHz": 653, "highest_NQR_line_MHz": 108}}}, "structure": {"cell": {"a": 4.805, "b": 11.705, "c": 16.222}, "sites": [["Sr", "4c", 0, 0.1344, 0.25], ["Sr", "8f", 0, 0.4134, 0.1094], ["Pd", "8f", 0, 0.2984, 0.6021], ["Bi", "4c", 0, 0.8356, 0.25], ["Bi", "8f", 0, 0.1283, 0.0346]], "relaxed_in": "r²SCAN+rVV10", "starting_structure": "a calculated one from the Alexandria database"}, "ground_state": {"method": "r²SCAN+rVV10", "program": "our DFT code", "energy_above_hull_meV_per_atom": 7, "magnetic_order": "none"}, "notes_on_the_results": {"notes": ["By Löwdin's projections, Bi1's p orbital along the axis of Vzz holds 1.32 electrons, and the two across it 1.25 each on average; Bi2's p orbital along the axis of Vzz holds 0.97 electrons, and the two across it 1.26 each on average. These counts move charge from anions to cations, so they compare only between sites with like neighbours, and to about 0.03 electron. In our tests such counts followed large changes of a gradient, but not always those of about 10%.", "At Sr1, Sr2 and Pd, a coarser mesh of k-points may change the gradient by up to a quarter, or by 0.04 × 10²¹ V/m² where it is small.", "Where the asymmetry is near 1, Vzz's sign and axis say little."]}, "run_times": {"this_property": ["Our DFT code, r²SCAN+rVV10 single point with electric field gradients, 2 runs (16 atoms, 800 eV cutoff): 57 s (240 k-points) and 84 s (480 k-points) on 16 vCPUs (AMD EPYC).", "Our DFT code, r²SCAN+rVV10 single point (16 atoms, 240 k-points): 45 s on 16 vCPUs (AMD EPYC).", "Together these used 50 vCPU-minutes."]}}